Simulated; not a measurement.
{"formula": "ZrCu2Zn", "space_group": "Fm-3m", "property": "plasma frequency and Fermi velocity", "method": {"name": "r²SCAN", "program": "The DFT code and BoltzTraP2 26.3.1", "known_error": "In our tests on 28 metals, its plasma frequencies missed the measured ones by 13% in the median and were mostly too high, most of all in the magnets Fe and FeSn, at 1.7 and 2.6 times the measured."}, "notes": ["BoltzTraP2 interpolated the bands from 286 irreducible k-points. The sums over the Fermi surface are at 300 K, without spin–orbit coupling. The plasma frequency is Drude's, unscreened. All electrons are taken to have one mean free path λ, which isn't calculated. Correlations that make electrons heavier are left out."], "values": {"plasma_frequency_eV": 4.47, "rms_fermi_velocity_1e5_m_per_s": 5.96, "resistivity_times_mean_free_path_1e-16_ohm_m2": 15.1}, "structure": {"cell": {"a": 6.16}, "sites": [["Zr", "4a", 0, 0, 0], ["Cu", "8c", 0.25, 0.25, 0.25], ["Zn", "4b", 0.5, 0.5, 0.5]], "relaxed_in": "r²SCAN", "starting_structure": "a measured one from the Crystallography Open Database"}, "ground_state": {"method": "r²SCAN", "program": "dft", "energy_above_hull_meV_per_atom": 0, "magnetic_order": "none"}, "run_times": {"this_property": ["r²SCAN single point with band energies, 5 runs (4 atoms, 9×9×9 k-mesh): from 3 s (bands at 56 k-points) to 11 s (bands at 320 k-points) on 4 vCPUs, summing to 31 s.", "BoltzTraP2, band interpolation and Boltzmann transport, 3 runs (4 atoms, 3 bands): from 8 s (56 irreducible k-points) to 9 s (286 irreducible k-points) on 4 vCPUs (Intel Xeon), summing to 25 s.", "Together these used 3.7 vCPU-minutes."]}}